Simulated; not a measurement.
{"formula": "CsRbC2", "space_group": "Pnma", "property": "orbital make-up of the electronic states", "method": {"name": "r²SCAN, with Löwdin's projections of the states", "program": "our DFT code", "known_error": "In our tests on 61 crystals, our DFT code and VASP agreed within 0.05 eV on a centre and 1 point on a share nine times in ten, but another choice of orbitals often changes a share by 10 to 60% of itself, and typically moves a centre by 0.1 eV, or by 0.3 for an early metal's d and 0.7 for a metal's p."}, "notes": ["Our DFT code projects the states on free atoms' orbitals, made orthogonal by Löwdin's method, and our own script averages over energy, so counts and shares are approximate.", "A shell's centre is the mean energy of the middle 80% of its filled states, over all its element's atoms, and its marks are the means around their 10% and 90% points. Its count includes its share of the bonds, so a formally empty shell has one too.", "Energies are from the valence-band top, and states are counted down to −17 eV. A shell may have gaps between its marks, so its centre is a mean and needn't be a level. Weight in a distant band can pull a mark far out, and the centre too.", "The shares of the highest filled and the lowest empty state are means over any states that are degenerate with them. Those within 0.3 eV can differ, since a flatter band nearby can outweigh that state.", "The empty d shell of Cs isn't projected on, so the other atoms' shares take in part of that weight.", "These states are calculated without spin–orbit coupling, which would split Cs 5p and Rb 4p.", "The remaining notes are on the crystal's structure and ground state.", "The gap in r²SCAN is typically 20 to 30% too narrow, by our tests."], "caution": "Some of these results are doubtful; see the notes after them.", "values": {"filled_shells": {"Cs 5p": {"electrons_per_atom": 5.9, "centre_eV": -8.27, "lower_mark_eV": -8.5, "upper_mark_eV": -8.1}, "Rb 4p": {"electrons_per_atom": 6.0, "centre_eV": -10.41, "lower_mark_eV": -10.6, "upper_mark_eV": -10.3}, "C 2p": {"electrons_per_atom": 3.3, "centre_eV": -1.13, "lower_mark_eV": -6.6, "upper_mark_eV": -0.2}}, "shares_within_0.3_eV_of_the_valence_band_top_percent": {"C 2p": 67, "the rest": 33}, "shares_within_0.3_eV_of_the_conduction_band_bottom_percent": {"C 2p": 31, "the rest": 69}, "shares_of_the_highest_filled_state_percent": {"C 2p": 68, "the rest": 32}, "shares_of_the_lowest_empty_state_percent": {"C 2p": 31, "the rest": 69}}, "structure": {"cell": {"a": 8.257, "b": 5.997, "c": 9.51}, "sites": [["Cs", "4c", 0.0292, 0.25, 0.1761], ["Rb", "4c", 0.1387, 0.25, 0.5885], ["C", "8d", 0.2371, 0.6449, 0.3941]], "relaxed_in": "r²SCAN", "starting_structure": "a calculated one from the Materials Project"}, "ground_state": {"method": "r²SCAN", "program": "our DFT code", "energy_above_hull_meV_per_atom": 222, "magnetic_order": "none"}, "notes_on_the_results": {"notes": ["The highest energy at which Cs 5p holds most of the states is −7.97 eV, and the next band begins 4.85 eV above that. The highest energy at which Rb 4p holds most of the states is −10.22 eV, and the next band begins 1.65 eV above that.", "The rest of the states lies in shells that aren't named, such as most elements' outer s, or in no orbital, as between the atoms. At the conduction-band bottom it is so large that the named shells are a poor description. Most metals' empty p shells aren't projected on, so their neighbours' counts and shares take in part of that weight."]}, "run_times": {"this_property": ["Our DFT code, r²SCAN single point with density of states (16 atoms, 45 k-points, 420-point k-mesh for the density of states): 22 s on 16 vCPUs (AMD EPYC)."]}}